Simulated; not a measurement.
{"formula": "CaCo2Si2", "space_group": "I4/mmm", "property": "surface energy and work function", "of": {"face": "(1 0 1)", "termination": "half a plane of Ca, with Co at 0.90 Å beneath it as cut"}, "method": {"name": "r²SCAN on a slab", "program": "dft", "known_error": "In our r²SCAN tests, work functions were 0.2 eV too low on average and up to 0.7 (37 faces of 16 crystals), and five elements' mean surface energies within 21% of measurement; compounds' are untested."}, "notes": ["The slab has no spin, so any moment that Co would take up at the face is left out.", "The surface stress is rough: in our test on one face of a metal, it went from 0.8 to 1.9 N/m with the mesh and the thickness.", "The cut leaves half of one plane on each side, and a face that ends in a whole plane can have very different values.", "The cut breaks 19.5 Ca–Co (3.14 Å), 19.5 Ca–Si (3.04 Å), 9.7 Co–Co (2.73 Å) and 9.7 Co–Si (2.25 Å) bonds per nm², for the two new faces together.", "The slab is bare and stoichiometric. A learned potential (PET-OMat) chose its cut and starting positions, from which r²SCAN relaxed it. A reconstruction may have been missed, and no other thickness was tried."], "structure": {"cell": {"a": 3.865, "c": 9.891}, "sites": [["Ca", "2a", 0, 0, 0], ["Co", "4d", 0, 0.5, 0.25], ["Si", "4e", 0, 0, 0.3663]], "relaxed_in": "r²SCAN", "starting_structure": "a calculated one from the Materials Project", "slab": {"atoms": 40, "thickness_A": 14.4, "surface_cell": {"a": 5.65, "b": 7.73, "gamma": 70.0}}}, "values": {"surface_energy_J_per_m2": 1.98, "work_function_eV": 2.83, "tensile_surface_stress_averaged_over_directions_N_per_m": 1.0, "outer_atoms_move_out_from_slab_middle_A": {"Ca": -0.07}}, "ground_state": {"method": "r²SCAN", "program": "dft", "energy_above_hull_meV_per_atom": 0, "magnetic_order": "none"}, "notes_on_the_results": {"notes": ["Another cut of this face gives 1.99 J/m²."]}, "run_times": {"this_property": ["The learned potential PET-OMat, first guess at the structure, which DFT may not use (5 atoms): 8 s on 4 vCPUs (AMD EPYC).", "The learned potential PET-OMat, screening and relaxations of candidate slabs, 3 runs (at most 112 atoms): from 32 s (1 face) to 97 s (12 faces) on 16 vCPUs, summing to 2.8 min.", "r²SCAN relaxation in a fixed cell (15 atoms, 100 k-points, cell with vacuum, 4 steps): 44 s on 4 vCPUs (Intel Xeon 6975P-C).", "r²SCAN relaxation in a fixed cell, 4 runs (cell with vacuum): from 21 s (20 atoms, 100 k-points, 5 steps) to 64 s (40 atoms, 35 k-points, 5 steps) on 16 vCPUs, summing to 2.5 min.", "r²SCAN single point, 5 runs: from 10 s (5 atoms, 14×14×14 k-mesh) to 1.8 min (10 atoms, 1,400 k-points) on 4 vCPUs, summing to 4.0 min.", "r²SCAN single point, 5 runs: from 28 s (20 atoms, 196 k-points, cell with vacuum) to 73 s (40 atoms, 70 k-points, cell with vacuum) on 16 vCPUs (AMD EPYC), summing to 3.4 min.", "Together these used 2.7 vCPU-hours.", "These runs were for 5 cuts of its faces together."]}}